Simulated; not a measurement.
{"formula": "TiTe2", "space_group": "P-3m1", "property": "relaxed structure and ground state", "method": {"name": "PBE", "program": "dft", "in_general": "The crystal is relaxed with density functional theory in a plane-wave PAW code, using PBE, a GGA functional, with spin. DFT starts from a learned potential's guess (PET-MAD or PET-OMat) where that lies near the starting structure, and from the starting structure too where the guess goes far. A few collinear magnetic orders are tried wherever a moment survives, and the relaxation keeps the starting symmetry unless such an order lowers it. All this is at 0 K, for perfectly ordered crystals, without zero-point energy, spin–orbit coupling, a Hubbard U or long-range dispersion forces."}, "structure": {"cell": {"a": 3.762, "c": 7.001}, "sites": [["Ti", "1a", 0, 0, 0], ["Te", "2d", "1/3", "2/3", 0.2479]], "relaxed_in": "PBE", "starting_structure": "a measured one from the Crystallography Open Database", "before_relaxation": {"space_group": "P-3m1", "cell": {"a": 3.777, "c": 6.498}, "sites": [["Ti", "1a", 0, 0, 0], ["Te", "2d", "1/3", "2/3", 0.2628]]}}, "values": {"volume_Å3_per_atom": 28.6, "density_g_per_cm3": 5.86, "formation_energy_eV_per_atom": -0.701, "band_gap_eV": 0.0, "magnetic_order": "none"}, "measured": ["Measured at an unlisted temperature: a = 3.777 Å and c = 6.498 Å (Arnaud and Chevreton, Journal of Solid State Chemistry, 1981; COD 1008063). The relaxed volume is 6.9% larger. In the measured cell, the relaxed fractional coordinates put every atom within 0.10 Å of its measured place."], "notes_on_the_results": {"notes": ["Relaxed TiTe₂: space group P-3m1, 3 atoms in the primitive cell, 28.60 Å³ per atom, 5.86 g/cm³", "Neighbours: Ti has 6 Te at 2.78 Å [TiTe₆ octahedron, angles 85 to 95°]. Te has 3 Ti at 2.78 Å. The shortest Ti–Ti distance is 3.76 Å.", "The strongest bonds, judged by their lengths, form layers, and the shortest contact between those is Te–Te at 4.14 Å.", "Formation energy: −0.701 eV per atom, from hcp Ti (space group P6_3/mmc) and trigonal Te (space group P3_121).", "Magnetism: no moments. No lower state came from starting with parallel or opposed spins.", "Band gap (PBE): none, so it is a metal. The density of states at the Fermi level, averaged over about 0.1 eV, is 0.49 per eV per atom."]}, "run_times": {"this_calculation": ["PBE single point, 10 runs: from 3 s (3 atoms, 576 k-points, light settings) to 11 s (6 atoms, 288 k-points, spin-polarised, light settings) on 4 vCPUs, summing to 59 s.", "PBE relaxation (3 atoms, 576 k-points, 7 steps): 15 s on 4 vCPUs (AMD EPYC).", "PBE relaxation (3 atoms, 3,000 k-points, 6 steps): 14 s on 16 vCPUs (AMD EPYC).", "PBE single point with band energies (3 atoms, 576 k-points, bands at 296 k-points): 8 s on 4 vCPUs (AMD EPYC).", "Together these used 9.2 vCPU-minutes."]}}